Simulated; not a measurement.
{"formula": "HoPdBi", "space_group": "F-43m", "property": "surface energy and work function", "of": {"face": "(1 0 0)", "terminations": ["Pd, with HoBi at 1.66 Å beneath it as cut", "HoBi, with Pd at 1.66 Å beneath it as cut"]}, "method": {"name": "r²SCAN on a slab", "program": "our DFT code", "known_error": "In our r²SCAN tests, work functions were 0.2 eV too low on average and up to 0.7 (37 faces of 16 crystals), and five elements' mean surface energies within 21% of measurement; compounds' are untested."}, "notes": ["The surface stress is rough: in our test on one face of a metal, it went from 0.8 to 1.9 N/m with the mesh and the thickness.", "The cut breaks 9.0 Ho–Bi (3.33 Å), 9.0 Ho–Pd (2.88 Å) and 9.0 Pd–Bi (2.88 Å) bonds per nm², for the two new faces together.", "The slab's two sides differ, so its energy and stress are their means, and any pair of numbers is in the order of the terminations.", "The slab is bare and stoichiometric. A learned potential (PET-OMat) chose its cut and starting positions, from which r²SCAN relaxed it, with its middle held. A reconstruction may have been missed, and no other thickness was tried.", "The values leave out spin–orbit coupling.", "The remaining notes are on the crystal's structure and ground state.", "Ho is calculated as trivalent, with its 4f electrons held in the core, so their moment and levels are left out. Its PAW file is pslibrary's, regenerated with an added f projector that was set by agreement with VASP.", "The ground state's values with spin–orbit coupling are our DFT code's without it, plus the changes that VASP finds in r²SCAN, since our DFT code can't add it with our PAW files that hold 4f electrons in the core."], "caution": "The crystal's structure or ground state is in some doubt; see the notes after the results.", "values": {"mean_surface_energy_J_per_m2": 1.11, "work_function_eV": [3.48, 3.22], "mean_tensile_surface_stress_averaged_over_directions_N_per_m": 0.7, "outer_atoms_move_out_from_slab_middle_A": [{"Pd": -0.27}, {"Ho": -0.12, "Bi": 0.11}]}, "structure": {"cell": {"a": 6.65}, "sites": [["Ho", "4a", 0, 0, 0], ["Pd", "4c", 0.25, 0.25, 0.25], ["Bi", "4b", 0.5, 0.5, 0.5]], "relaxed_in": "r²SCAN", "starting_structure": "a calculated one from the Materials Project", "slab": {"atoms": 15, "thickness_A": 16.6, "surface_cell": {"a": 4.7, "b": 4.7, "gamma": 90.0}}}, "ground_state": {"method": "r²SCAN", "program": "our DFT code", "energy_above_hull_meV_per_atom": 0, "magnetic_order_without_4f_moments": "none"}, "notes_on_the_results": {"notes": ["Another cut of this face gives 1.05 J/m².", "The remaining notes are on the crystal's structure and ground state.", "The ground state's bands, in r²SCAN, touch or overlap only slightly, and that functional can close a real gap."]}, "run_times": {"this_property": ["The learned potential PET-OMat, first guess at the structure, which DFT may not use (3 atoms): 11 s on 4 vCPUs (AMD EPYC).", "The learned potential PET-OMat, screening and relaxations of candidate slabs, 3 runs (at most 112 atoms): from 24 s (1 face) to 98 s (8 faces) on 16 vCPUs (AMD EPYC), summing to 2.8 min.", "Our DFT code, r²SCAN relaxation in a fixed cell, 4 runs (cell with vacuum): from 11 s (12 atoms, 64 k-points, 4 steps) to 38 s (30 atoms, 36 k-points, 4 steps) on 16 vCPUs (AMD EPYC), summing to 1.7 min.", "Our DFT code, r²SCAN single point, 3 runs (cell with vacuum): from 26 s (15 atoms, 144 k-points) to 52 s (30 atoms, 81 k-points) on 16 vCPUs (AMD EPYC), summing to 1.9 min.", "Our DFT code, r²SCAN single point, 5 runs: from 1.8 min (3 atoms, 2,448 k-points) to 3.8 min (3 atoms, 3,024 k-points) on 4 vCPUs (Intel Xeon), summing to 13 min.", "Our DFT code, r²SCAN single point with band energies (21 atoms, 108 k-points, bands at 22 k-points, cell with vacuum): 51 s on 16 vCPUs (AMD EPYC).", "Together these used 2.8 vCPU-hours.", "These runs were for 4 cuts of its faces together."]}}